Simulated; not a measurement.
{"formula": "LiIn2PaTe4", "space_group": "P2/m", "property": "Bader charges", "method": {"name": "r²SCAN+rVV10, with Bader's analysis of the density", "program": "our DFT code", "known_error": "In our tests on over 100 crystals, our DFT code's and VASP's mean charges of an element differed by 0.01 e in the median, and by about 0.3 e at most, in perchlorates, where our DFT code's match a calculation with all the electrons."}, "notes": ["A Bader charge is not an oxidation state: in a salt it's usually smaller, and in an alloy it also counts how the atoms share the space.", "Our own script averages the atoms' charges, and gives any maximum of the density on a bond between two like atoms of a non-metal or metalloid to those atoms.", "Electrons between the atoms, as in an electride, count as an atom's unless the density has a maximum there.", "The values leave out spin–orbit coupling.", "The remaining notes are on the crystal's structure and ground state.", "Few compounds of Pa have been made, so a missing competing phase is likelier than usual.", "DFT can miss strong correlation in the 5f bands of protactinium, so the real states at the Fermi level may be quite different."], "caution": "The crystal's structure or ground state is in some doubt; see the notes after the results.", "values": {"mean_charges_e": {"Li": 0.9, "In": 0.56, "Pa": 1.83, "Te": -0.96}, "mean_basin_volumes_Å3": {"Li": 4.4, "In": 28.5, "Pa": 22.6, "Te": 42.6}}, "structure": {"cell": {"a": 7.301, "b": 4.388, "c": 8.31, "beta": 107.1}, "sites": [["Li", "1a", 0, 0, 0], ["In", "1f", 0, 0.5, 0.5], ["In", "1g", 0.5, 0, 0.5], ["Pa", "1e", 0.5, 0.5, 0], ["Te", "2m", 0.2618, 0, 0.7792], ["Te", "2n", 0.2525, 0.5, 0.2211]], "relaxed_in": "r²SCAN+rVV10", "starting_structure": "a calculated one from the Alexandria database"}, "ground_state": {"method": "r²SCAN+rVV10", "program": "our DFT code", "energy_above_hull_meV_per_atom": 94, "magnetic_order": "none"}, "notes_on_the_results": {"notes": ["The remaining notes are on the crystal's structure and ground state.", "The ground state's bands, in r²SCAN+rVV10, touch or overlap only slightly, and that functional can close a real gap.", "Spin–orbit coupling takes the ground state's density of states at the Fermi level from 0.15 to 0.56 per eV per atom. So large a change may come from a sharp peak, and is then unreliable."]}, "run_times": {"this_property": ["Our DFT code, r²SCAN+rVV10 single point with Bader charges (8 atoms, 336 k-points): 28 s on 16 vCPUs (Intel Xeon)."]}}